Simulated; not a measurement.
{"formula": "CaYCuSeS2", "space_group": "Cmcm", "property": "Seebeck coefficient against doping and temperature", "of": {"carriers": "electrons"}, "method": {"name": "Boltzmann equation at a constant relaxation time, on r²SCAN's bands with spin–orbit coupling", "program": "The DFT code and BoltzTraP2 26.3.1", "known_error": "In our only tests with gaps over 1 eV in r²SCAN, on three oxides and TiCoSb, whose gaps reach 2.2 eV, it fell short of all 14 measured coefficients, typically by a third. Our checks add no k-points between the lines that a note describes, so a value can occasionally be off by several times what they show, above all where many bands cross near an edge, as in a supercell."}, "notes": ["Each mass is that of one parabolic band with as many electrons and the same conductivity or Seebeck coefficient.", "The values without an axis are for grains of all orientations side by side.", "While one sign of carrier conducts, the coefficient depends on how the relaxation time changes with energy, and not on its length. The second set of values has scattering in proportion to the density of states, which in doped crystals missed measurements by more, nearly always falling short, and sometimes had the wrong sign.", "The highest power factor is sought among the dopings of 10¹⁷ to 10²¹ per cm³ that give the coefficient the carriers' own sign, and leave the Fermi level within 0.5 eV of the gap.", "Doping only moves the Fermi level in the static crystal's bands, which is crude at 10²¹ per cm³. Phonon drag and polarons are left out, and whether the crystal can be so doped or so heated isn't calculated.", "The remaining notes are on the crystal's structure and ground state.", "r²SCAN puts Cu's and Ag's filled d levels too high, so such a compound's gap is typically 0.6 to 1.1 eV too narrow, and can close."], "values": {"net_doping_per_cm3": [1e+18, 1e+19, 1e+20, 1e+21], "seebeck_coefficient_microvolt_per_K": {"300 K": [-496, -299, -120, -30], "600 K": [-580, -382, -192, -58], "900 K": [-631, -434, -240, -83]}, "seebeck_coefficient_with_scattering_by_density_of_states_microvolt_per_K": {"300 K": [-462, -266, -92, -17], "600 K": [-539, -342, -153, -33], "900 K": [-585, -387, -194, -51]}, "seebeck_coefficient_by_axis_microvolt_per_K": {"a": {"300 K": [-493, -297, -119, -34], "600 K": [-580, -383, -194, -65], "900 K": [-635, -438, -245, -92]}, "b": {"300 K": [-514, -316, -129, -12], "600 K": [-586, -388, -192, -30], "900 K": [-623, -425, -227, -50]}, "c": {"300 K": [-492, -295, -116, null], "600 K": [-576, -378, -188, null], "900 K": [-624, -427, -234, null]}}, "conductivity_over_relaxation_time_1e18_per_ohm_m_s": {"300 K": [0.036, 0.36, 3.6, 32], "600 K": [0.036, 0.36, 3.6, 32], "900 K": [0.035, 0.35, 3.5, 31]}, "conductivity_over_relaxation_time_by_axis_1e18_per_ohm_m_s": {"a": {"300 K": [0.071, 0.71, 7.0, 67], "600 K": [0.07, 0.7, 6.9, 67], "900 K": [0.069, 0.69, 6.9, 66]}, "b": {"300 K": [0.014, 0.14, 1.6, 12], "600 K": [0.015, 0.16, 1.6, 11], "900 K": [0.015, 0.15, 1.5, 10]}, "c": {"300 K": [0.023, 0.23, 2.2, null], "600 K": [0.022, 0.22, 2.2, null], "900 K": [0.021, 0.21, 2.1, null]}}, "undoped_seebeck_coefficient_microvolt_per_K": {"900 K": -248}, "undoped_seebeck_coefficient_with_scattering_by_density_of_states_microvolt_per_K": {"900 K": -660}, "undoped_seebeck_coefficient_by_axis_microvolt_per_K": {"a": {"900 K": -321}, "b": {"900 K": -695}, "c": {"900 K": 95}}, "undoped_conductivity_over_relaxation_time_1e18_per_ohm_m_s": {"900 K": 0.0013}, "undoped_conductivity_over_relaxation_time_by_axis_1e18_per_ohm_m_s": {"a": {"900 K": 0.0024}, "b": {"900 K": 0.00041}, "c": {"900 K": 0.0011}}, "undoped_carriers_of_each_sign_per_cm3": {"900 K": 2.4e+16}, "fermi_level_above_the_conduction_band_bottom_eV": {"300 K": [-0.09, -0.02, 0.07, 0.35], "600 K": [-0.22, -0.1, 0.04, 0.34], "900 K": [-0.38, -0.2, 0.0, 0.33]}, "conductivity_mass_in_electron_masses": {"300 K": [0.78, 0.78, 0.78, 0.87], "600 K": [0.79, 0.79, 0.79, 0.88], "900 K": [0.8, 0.8, 0.81, 0.9]}, "seebeck_mass_in_electron_masses": {"300 K": [1.0, 1.0, 0.97, 1.0], "600 K": [0.98, 0.98, 0.97, 0.99], "900 K": [0.97, 0.97, 0.97, 0.97]}, "highest_power_factor_over_relaxation_time_1e10_W_per_m_K2_s": {"300 K": 5.3, "600 K": 14, "900 K": 25}, "doping_at_that_power_factor_per_cm3": {"300 K": 8e+19, "600 K": 2e+20, "900 K": 4e+20}, "seebeck_coefficient_at_that_power_factor_microvolt_per_K": {"300 K": -138, "600 K": -134, "900 K": -140}, "gap_of_these_bands_eV": 1.43}, "structure": {"cell": {"a": 3.881, "b": 12.866, "c": 10.539}, "sites": [["Ca", "4c", 0, 0.2316, 0.25], ["Y", "4a", 0, 0, 0], ["Cu", "4c", 0, 0.5242, 0.25], ["Se", "4c", 0, 0.9058, 0.25], ["S", "8f", 0, 0.3651, 0.5788]], "relaxed_in": "r²SCAN", "starting_structure": "a calculated one from the Open Quantum Materials Database"}, "ground_state": {"method": "r²SCAN", "program": "dft", "energy_above_hull_meV_per_atom": 11, "magnetic_order": "none"}, "notes_on_the_results": {"notes": ["The bands have a gap of 1.43 eV, against a gap of 1.46 eV without spin–orbit coupling.", "Within 0.3 eV of their bottom, the conduction bands have minima at the zone-boundary point k = (0, 1, 0) (one valley). Here k is in the reciprocal axes of the conventional cell. Valleys with a barrier of under 15 meV between them count as one. Where two bands cross, the interpolation can make the crossing look like a valley.", "The sums count the calculated bands' states within 1.2 eV of the band edges, with BoltzTraP2's limit on the Fermi function's argument (fd._FD_XMAX) set to 60. For the second set, our script finds the mean squared velocity at each energy in bins of 0.005 meV, on up to eight randomly shifted k-meshes.", "BoltzTraP2 interpolated the bands from 203 k-points that symmetry leaves distinct, and misses further points near the edges by about 2 meV. The crystal's lattice planes lie up to 10.5 Å apart, so each k-point near a band edge was put on a line of 12 across the zone, at right angles to those planes. As a check, the sums were repeated with lines of half as many, and with a Fourier series that is smoother from one line to the next, each time with other random shifts. That changes the given tables of Seebeck coefficients and conductivities by 4% or less, with a coefficient's size taken as at least 86 μV/K and at most 500. Any that it changes by over 5%, or doesn't give, is null, as is an axis's coefficient wherever its conductivity is. So is any mass or power factor that rests on one, or itself changes by over 10%, or whose best doping isn't settled.", "The undoped values hang on the gap, and the coefficient above all on the assumption that electrons and holes have the same relaxation time. At 900 K they hold only for a perfect crystal, since a real one's defects can outnumber so few carriers. At 300 and 600 K so few carriers cross the gap that they aren't given."]}, "run_times": {"this_property": ["r²SCAN+SOC single point with band energies, 2 runs (12 atoms, 48 k-points): 26 s (bands at 63 k-points) and 63 s (bands at 40 k-points) on 16 vCPUs.", "r²SCAN+SOC single point with band energies (12 atoms, 48 k-points, bands at 134 k-points): 2.4 min on 16 vCPUs (Intel Xeon).", "BoltzTraP2, band interpolation and Boltzmann transport, 3 runs (12 atoms, 9 bands): from 9 s to 10 s (both of those: 203 irreducible k-points) on 4 vCPUs (AMD EPYC), summing to 28 s.", "BoltzTraP2, band interpolation and search for valleys (12 atoms, 9 bands, 75 irreducible k-points): 2 s on 4 vCPUs (Intel Xeon).", "Together these used 64 vCPU-minutes."]}}